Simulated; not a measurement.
{"material": "amorphous In₃₉Ga₃₀Zn₁₉Sn₁₂ oxide", "nominal_atomic_percent": {"Ga": 12.17, "In": 15.82, "O": 59.43, "Sn": 4.87, "Zn": 7.71}, "how_its_cells_were_made": "The learned potential PET-MAD-S 1.6 cooled 6 melts of about 100 atoms (starting temperature 3100 to 3600 K) at 69 to 80 K/ps, with its pressure corrected to DFT's, to 45% of their starting temperature, and then to 300 K in a few ps. VASP, in r²SCAN+rVV10 without spin, then relaxed each glass's atoms and volume at 0 K. Springs kept the hot anions from pairing. So fast a quench leaves more disorder than a real glass has, and the composition may really crystallise or unmix.", "cell": "Number 3 of 6. One cell's values scatter about the glass's.", "atoms_in_the_cell": {"Ga": 12, "In": 16, "O": 59, "Sn": 5, "Zn": 7}, "structure": {"method": "A learned potential's quench, last relaxed in r²SCAN+rVV10 by our DFT code.", "cubic_cell_side_angstrom": 10.705, "positions_angstrom": {"Ga": [[3.51, 7.43, 8.12], [1.62, 3.55, 10.54], [0.5, 2.94, 4.59], [9.43, 0.8, 3.67], [5.99, 7.71, 9.61], [4.6, 2.38, 5.53], [10.25, 0.7, 9.63], [10.05, 0.07, 6.54], [7.23, 1.62, 7.53], [5.93, 8.3, 1.78], [7.16, 4.32, 8.5], [2.37, 9.84, 10.13]], "In": [[4.35, 0.31, 2.1], [2.07, 2.03, 7.53], [4.25, 5.94, 0.57], [7.37, 8.98, 6.97], [3.26, 3.21, 2.84], [6.76, 0.15, 10.46], [1.11, 6.71, 10.45], [0.61, 7.88, 6.23], [8.32, 6.13, 0.84], [8.12, 8.15, 3.99], [5.51, 5.53, 3.66], [6.57, 0.53, 4.25], [4.39, 10.31, 7.45], [1.01, 1.17, 1.75], [0.46, 6.08, 3.33], [9.84, 9.1, 1.04]], "O": [[4.28, 3.97, 4.48], [2.64, 10.29, 1.24], [2.72, 8.08, 9.76], [9.56, 8.65, 7.16], [4.74, 1.58, 3.7], [3.13, 8.58, 6.62], [8.77, 10.7, 10.53], [3.12, 0.35, 8.99], [2.81, 3.09, 9.19], [9.7, 4.18, 4.62], [0.71, 9.85, 5.66], [5.87, 0.79, 8.58], [0.25, 0.98, 7.96], [5.63, 9.16, 0.06], [5.64, 3.75, 9.48], [4.9, 4.42, 1.89], [8.37, 10.13, 4.53], [9.84, 5.22, 1.96], [4.1, 7.52, 1.88], [7.95, 3.8, 0.95], [10.15, 1.47, 5.26], [8.26, 5.47, 9.47], [8.17, 8.1, 1.9], [0.1, 2.17, 10.65], [1.92, 1.67, 3.77], [8.15, 2.71, 8.7], [0.32, 4.61, 9.65], [7.01, 4.57, 6.72], [3.36, 0.97, 6.19], [1.69, 6.62, 5.02], [0.88, 7.62, 1.8], [4.39, 6.35, 5.24], [5.69, 9.73, 5.7], [8.3, 0.17, 7.25], [1.25, 3.63, 6.33], [5.37, 1.51, 0.59], [0.55, 10.02, 10.37], [7.49, 5.09, 3.71], [2.32, 5.2, 0.54], [10.42, 10.44, 2.52], [3.85, 3.46, 6.83], [10.39, 2.47, 2.81], [0.67, 7.08, 8.34], [5.22, 8.49, 8.05], [6.31, 1.82, 5.95], [3.33, 9.48, 3.8], [6.14, 10.09, 2.45], [9.8, 7.37, 10.51], [2.76, 5.76, 7.55], [7.38, 7.26, 5.8], [9.74, 6.99, 4.58], [6.32, 6.71, 0.63], [9.67, 5.67, 7.11], [2.54, 2.44, 1.09], [4.7, 6.33, 9.25], [1.72, 4.36, 3.79], [7.9, 1.85, 3.24], [5.99, 7.66, 3.59], [7.64, 8.12, 8.9]], "Sn": [[2.82, 5.0, 5.63], [8.76, 3.67, 2.84], [8.42, 5.48, 5.59], [9.32, 7.09, 8.53], [4.44, 8.3, 4.98]], "Zn": [[2.16, 0.05, 4.82], [2.49, 8.5, 2.29], [9.36, 3.59, 10.12], [4.35, 1.91, 9.66], [4.12, 4.51, 8.44], [6.1, 3.36, 0.7], [0.71, 5.02, 7.76]]}}, "density": {"method": "The volume that VASP's r²SCAN+rVV10 gave after the learned potential's quench.", "known_error": "It was 4% from the measured density (root mean square) in 45 oxide glasses and dense films.", "g_per_cm3": 6.32}, "thermal_conductivity": {"method": "Calculated by the harmonic theory of Allen and Feldman, in r²SCAN+rVV10 without spin, by our plane-wave PAW DFT code. That relaxed the cell's atoms again at its volume, to 0.003 eV/Å, and found its force constants by perturbation theory, at 500 eV and Γ. They were interpolated to 4×4×4 wavevectors, with the long-ranged forces of the Born charges. A mode's diffusivity sums its couplings to the others by the heat flux, and we gave that sum's delta function a Gaussian's standard deviation of 1 meV, which is four spacings of the lower half of the modes. The modes have Bose–Einstein statistics, and the structure is frozen at every temperature. Anharmonicity, the long free paths of sound waves, any electrons' heat and a film's interfaces are left out.", "known_error": "It usually reads low, and it failed its check on films. For about 55 bulk oxide glasses at room temperature, it gave a median 0.8 of the measured value, and 0.65 to 1.1 for eight in ten. About a quarter of those were measured as diffusivities, which we multiplied by our own heat capacities. For 19 oxide and nitride films the median was 0.8 too, but that range was 0.5 to 1.6, and it predicted the changes between one laboratory's films no better than assuming none. In–Zn and In–Ga–Zn oxides read 0.45 to 0.75, and no oxide of Hf or Zr could be checked. Other temperatures are nearly unchecked, and the cold values can be much lower still, as Si₃N₄'s was at 100 K.", "at_300_k_w_per_m_k": 0.802, "along_x_y_and_z_at_300_k_w_per_m_k": [0.781, 0.853, 0.773], "by_temperature_w_per_m_k": {"100 K": 0.435, "150 K": 0.581, "200 K": 0.683, "250 K": 0.753, "300 K": 0.802, "400 K": 0.862, "500 K": 0.894, "600 K": 0.913}}, "dielectric_response": {"method": "Perturbation theory in r²SCAN+rVV10 by our DFT code, on a shifted 2×2×2 mesh, with the ions' part from the harmonic modes at Γ. One soft mode can dominate that part in a cell.", "known_error": "These weren't themselves checked against measurements. In 356 oxide cells both constants were a median 2% above those of a method in VASP, whose static constant erred by about 25% against measured oxides. That one was 1.6 to 1.8 times too high for five of nine films with much La or Zr, and only 0.4 to 0.6 of the four highest measured constants, those of Nb₂O₅, SrTa₂O₆, LaLuO₃ and a bismuth borate.", "electronic_dielectric_constant": 4.18, "static_dielectric_constant": 15.9, "mean_born_charges_e": {"Ga": 3.03, "In": 3.27, "O": -2.1, "Sn": 4.01, "Zn": 2.19}}, "run_times": ["r²SCAN+rVV10 relaxation, perturbation theory with a field and Allen–Feldman sums in our DFT code (99 atoms): 674 s on 16 vCPUs (AMD EPYC)."]}